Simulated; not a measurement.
{"material": "amorphous SiO₂/largely crystalline HfO₂ with an oxide layer of 50% Nb and 50% Sc, at 10.9×10¹⁴ cations/cm²", "family": "thinner and thicker dipole layers between amorphous silica and largely crystalline hafnia", "design": {"dopant": "Nb", "codopant": "Sc", "share": 50, "cations": 12}, "added_cations_1e14_per_cm2": {"Nb": 5.44, "Sc": 5.44}, "method": "Learned potentials made this structure. NEP89 quenched the two films, and PET-MAD relaxed them, and then, with every mass set to 25 u, melted the middle of the stack at 5000 K, held it at 3200 K for 4.5 ps, cooled it to 1400 K in 9 ps and then to 100 K, and relaxed it. r²SCAN at 500 eV (PAW, Γ point, dipole correction) then relaxed it for up to 12 steps, towards 0.12 eV/Å. Atoms tagged 0 stayed where the potentials put them, and those tagged 2 moved as one body. The undoped stacks' and crystalline oxides' values were calculated beforehand in the DFT code, with the same PAW files. A threshold shift is the vacuum step of a blank, which is the same stack with a layer of HfO₂, less this stack's. The blank's layer has as many cations as this one. What HSE06 adds to the blank is taken from a blank with eight. No cell was tested for whether bonds still join the silica to the hafnia.", "check_against_measurements": "At this dose the method failed its check. With La, Al and Y, mean shifts from the blank were 0.37 V off, where predicting no shift gives 0.29, though the three came out in the measured order. From the stack with no layer, which wasn't the check's zero, they were 0.20 V off. The measured values were interpolated or scaled from other doses, and the other elements and quantities are unchecked at this one. No measured shift was compared for Nb. Measured with Sc alone, in other stacks: −0.05 V for a whole film of its oxide, with fixed charge taken out (Adachi et al., ECS Transactions 11(4), 157, 2007).", "limits": "There is no silicon channel, gate metal or fixed charge, and the layer was put at the interface by hand. The potentials have no explicit long-range electrostatics. PET-MAD's energies favour large dipoles more than r²SCAN's do, so it probably exaggerates differences between layers. The slab's free faces can set its gap. The melt's height is fixed by an assumed volume for each oxide, which the added thickness mostly repeats.", "note": "This is one small glass. Its step scatters from glass to glass by 0.6 to 1.2 V, depending on the layer, so only the mean of many is a prediction. A state's shares are as the DFT code divides it among the atoms, and another division would give other shares.", "zero_of_the_shifts": "The blank only adds HfO₂ to HfO₂, which should shift nothing, yet its vacuum step lies 0.41 ± 0.05 V from that of the stack with no layer, for an unknown cause. So the zero of these shifts is unsure by about that much, and those from the blank were mostly more negative than the measured ones. This layer's mean shift is negative from the blank and positive from the stack with no layer, so the calculation doesn't show which way it moves a threshold.", "threshold_shift_of_all_cells_V": {"mean": -0.199, "standard_error": 0.065, "cells": 128, "mean_from_the_stack_with_no_layer": 0.211}, "r2SCAN": {"vacuum_step_hafnia_less_silica_eV": -2.438, "slab_gap_eV": 3.209, "highest_filled_state_shares": {"Si": 0.03, "O": 0.95, "Hf": 0.0, "Sc": 0.02, "Nb": 0.0}, "lowest_empty_state_shares": {"Si": 0.0, "O": 0.32, "Hf": 0.04, "Sc": 0.01, "Nb": 0.62}, "threshold_shift_V": 0.323, "largest_force_left_eV_per_angstrom": 0.103, "dopants": {"Nb": {"effective_coordination_number": 4.99, "oxygen_bond_angstrom": 1.946, "share_of_its_oxygens_on_Si": 0.24, "share_of_its_oxygens_on_Hf": 0.38}, "Sc": {"effective_coordination_number": 4.53, "oxygen_bond_angstrom": 2.072, "share_of_its_oxygens_on_Si": 0.36, "share_of_its_oxygens_on_Hf": 0.28}}, "Si_O_Si_bridges": 42, "oxygens_on_one_Si": 12, "O_O_bonds": 0}, "structure_from_the_learned_potentials": {"cell_angstrom": [10.5, 10.5, 31.0], "elements": "Si O Si O Si O Si Si O O O Si O Si O O O Si O O O O Si O Si O O O O Si O O O O O O Si Si Si Si Si O O O O O Si O O O O O O O O O Si O O O Si Si O O O Si O Si O O Si Si O O Hf Hf O O Hf O Hf O O O O Hf Hf O Hf O Hf O O Hf O O O O O Hf O Hf O O O O Hf O O O O Hf O O Hf O O Hf Hf O O Hf O Hf Hf O Hf O O O Hf O O O Hf O O O O O O Hf Hf O O O O O Sc Sc Nb Nb Nb O O O O Nb O O O O Sc Sc O O Nb O O O O O O O O O Sc O Nb Sc", "tags": "010100001111110111111101100110010010111010000111100000100001010011010010121221122121122112221112211121211111221211112211122212121221221222121222111111111111111111111111111111111111", "positions_angstrom": [[3.743, 9.258, 7.481], [4.741, 4.477, 10.75], [0.996, 9.025, 6.639], [4.243, 1.923, 11.212], [5.669, 6.847, 7.647], [3.729, 0.395, 7.694], [1.188, 6.043, 6.32], [9.689, 3.949, 6.088], [8.997, 2.364, 12.914], [2.74, 8.363, 12.634], [8.151, 6.975, 13.702], [8.606, 0.338, 9.222], [1.15, 8.044, 10.631], [1.121, 3.596, 11.01], [6.398, 7.084, 9.072], [6.21, 8.388, 12.647], [1.785, 4.294, 15.32], [7.213, 7.094, 12.419], [0.092, 4.504, 10.142], [8.79, 0.597, 10.814], [6.434, 5.69, 12.275], [1.275, 4.286, 12.477], [3.985, 4.706, 6.441], [5.038, 3.5, 13.132], [1.423, 0.736, 11.695], [5.349, 4.508, 5.515], [6.988, 3.467, 7.349], [6.747, 1.952, 11.769], [0.627, 2.045, 11.149], [10.188, 5.199, 8.754], [9.614, 4.097, 7.716], [2.001, 10.486, 10.327], [8.946, 6.193, 9.039], [3.477, 3.138, 6.68], [0.237, 7.485, 13.147], [4.702, 2.614, 8.761], [5.02, 4.926, 12.291], [9.123, 2.766, 14.486], [4.035, 3.136, 10.15], [4.295, 1.884, 7.377], [5.282, 2.01, 12.446], [2.595, 9.152, 6.332], [4.532, 5.652, 7.692], [8.241, 4.316, 5.383], [0.747, 9.041, 8.25], [2.464, 3.502, 10.069], [1.151, 8.445, 12.22], [8.376, 9.135, 9.034], [0.581, 9.973, 12.37], [8.18, 1.117, 6.345], [0.695, 7.567, 5.973], [9.844, 1.242, 8.354], [0.072, 10.287, 6.151], [0.232, 5.026, 5.502], [10.385, 1.732, 14.942], [2.716, 5.594, 5.916], [6.854, 4.629, 6.198], [5.634, 1.477, 6.564], [7.288, 1.22, 8.756], [6.793, 8.27, 21.592], [9.772, 1.103, 6.703], [8.121, 1.211, 12.167], [5.046, 8.304, 7.144], [3.22, 8.6, 8.874], [8.044, 7.479, 11.086], [7.985, 7.504, 9.475], [6.85, 6.189, 6.707], [1.783, 9.066, 9.531], [0.929, 5.877, 7.931], [10.278, 2.436, 5.904], [3.484, 7.361, 13.676], [7.044, 1.832, 7.26], [5.731, 1.131, 17.883], [3.038, 3.046, 23.604], [5.423, 8.21, 19.929], [1.79, 6.538, 25.19], [5.893, 4.792, 25.614], [7.267, 2.591, 19.572], [3.076, 10.158, 21.49], [0.643, 4.789, 25.617], [1.79, 3.04, 25.19], [4.33, 1.246, 21.97], [8.288, 3.04, 23.605], [6.852, 9.897, 19.565], [4.345, 4.601, 18.287], [9.702, 8.288, 24.086], [7.04, 3.041, 25.191], [4.696, 2.921, 20.06], [3.306, 3.093, 21.462], [0.646, 8.289, 25.611], [4.452, 8.292, 24.086], [5.567, 10.042, 23.801], [4.245, 4.868, 21.982], [5.717, 1.17, 20.029], [7.786, 2.52, 15.323], [0.645, 1.291, 25.613], [8.287, 6.543, 23.604], [9.978, 2.993, 20.172], [10.474, 6.641, 15.778], [6.063, 4.479, 19.353], [3.086, 4.794, 25.563], [7.822, 6.437, 21.491], [0.316, 6.537, 23.801], [0.536, 8.111, 18.399], [3.998, 8.31, 21.913], [9.516, 1.156, 21.935], [8.026, 9.909, 21.485], [9.399, 8.331, 21.984], [0.318, 3.041, 23.8], [3.036, 10.04, 23.603], [1.276, 9.591, 20.819], [9.703, 4.788, 24.087], [9.746, 2.792, 17.227], [6.994, 1.179, 21.629], [0.253, 1.058, 20.255], [8.556, 0.46, 17.192], [8.337, 1.294, 25.562], [1.789, 10.039, 25.188], [6.784, 9.925, 17.297], [9.414, 9.906, 19.959], [6.45, 6.44, 19.892], [9.703, 1.291, 24.087], [5.894, 1.29, 25.616], [7.038, 6.541, 25.189], [8.256, 2.902, 21.403], [3.087, 8.291, 25.561], [3.048, 6.415, 21.379], [3.086, 1.292, 25.556], [1.771, 3.656, 17.705], [8.334, 4.792, 25.559], [4.452, 4.792, 24.087], [9.463, 4.84, 21.925], [8.338, 8.291, 25.563], [8.286, 10.042, 23.605], [0.126, 4.991, 20.244], [5.566, 3.041, 23.802], [3.037, 6.541, 23.604], [5.895, 8.293, 25.613], [3.938, 5.993, 12.893], [0.314, 10.04, 23.801], [7.475, 9.045, 15.451], [4.454, 1.291, 24.085], [7.04, 10.041, 25.192], [5.566, 6.543, 23.799], [9.797, 4.233, 14.812], [2.317, 6.977, 14.75], [4.267, 10.107, 19.884], [7.037, 4.527, 21.322], [4.34, 7.456, 16.507], [9.359, 8.035, 14.702], [1.405, 7.719, 16.708], [0.268, 4.285, 16.836], [10.452, 8.245, 20.18], [5.346, 10.25, 15.835], [1.988, 1.542, 21.069], [2.864, 8.928, 16.735], [0.678, 0.723, 18.337], [3.486, 4.366, 16.692], [7.054, 4.373, 17.719], [10.287, 5.307, 18.29], [3.82, 7.029, 19.725], [7.774, 0.009, 13.237], [0.806, 5.546, 13.956], [7.662, 2.586, 17.306], [9.21, 6.701, 20.058], [0.042, 9.34, 15.973], [10.473, 0.624, 16.622], [5.186, 0.702, 13.423], [2.476, 6.322, 17.241], [1.922, 0.893, 16.057], [3.812, 2.603, 15.952], [2.294, 1.296, 12.945], [1.991, 4.505, 20.818], [5.668, 8.278, 17.844], [4.636, 8.124, 14.56], [1.111, 6.851, 20.934], [1.993, 2.259, 14.584], [4.526, 5.579, 15.794], [6.203, 9.664, 14.051], [3.834, 0.695, 16.691]]}, "structure_after_r2SCAN": {"cell_angstrom": [10.5, 10.5, 31.0], "elements": "Si O Si O Si O Si Si O O O Si O Si O O O Si O O O O Si O Si O O O O Si O O O O O O Si Si Si Si Si O O O O O Si O O O O O O O O O Si O O O Si Si O O O Si O Si O O Si Si O O Hf Hf O O Hf O Hf O O O O Hf Hf O Hf O Hf O O Hf O O O O O Hf O Hf O O O O Hf O O O O Hf O O Hf O O Hf Hf O O Hf O Hf Hf O Hf O O O Hf O O O Hf O O O O O O Hf Hf O O O O O Sc Sc Nb Nb Nb O O O O Nb O O O O Sc Sc O O Nb O O O O O O O O O Sc O Nb Sc", "tags": "010100001111110111111101100110010010111010000111100000100001010011010010121221122121122112221112211121211111221211112211122212121221221222121222111111111111111111111111111111111111", "positions_angstrom": [[3.743, 9.258, 7.481], [4.72, 4.444, 10.714], [0.996, 9.025, 6.639], [4.3, 1.877, 11.177], [5.669, 6.847, 7.647], [3.729, 0.395, 7.694], [1.188, 6.043, 6.32], [9.689, 3.949, 6.088], [9.106, 2.314, 12.826], [2.79, 8.341, 12.589], [8.269, 6.792, 13.622], [8.607, 0.32, 9.182], [1.175, 7.982, 10.606], [1.139, 3.521, 10.945], [6.398, 7.084, 9.072], [6.332, 8.292, 12.614], [1.985, 4.17, 15.2], [7.318, 6.994, 12.358], [0.11, 4.472, 10.127], [8.824, 0.54, 10.77], [6.498, 5.621, 12.165], [1.389, 4.18, 12.408], [3.985, 4.706, 6.441], [5.089, 3.456, 13.082], [1.432, 0.664, 11.645], [5.349, 4.508, 5.515], [6.988, 3.467, 7.349], [6.817, 1.943, 11.742], [0.637, 1.98, 11.123], [10.188, 5.199, 8.754], [9.614, 4.097, 7.716], [2.001, 10.441, 10.286], [8.946, 6.193, 9.039], [3.477, 3.138, 6.68], [0.34, 7.382, 13.122], [4.702, 2.614, 8.761], [5.076, 4.88, 12.23], [9.305, 2.625, 14.401], [4.036, 3.094, 10.137], [4.295, 1.884, 7.377], [5.344, 1.962, 12.4], [2.595, 9.152, 6.332], [4.532, 5.652, 7.692], [8.241, 4.316, 5.383], [0.747, 9.041, 8.25], [2.464, 3.405, 10.001], [1.194, 8.387, 12.189], [8.368, 9.126, 8.983], [0.6, 9.905, 12.343], [8.18, 1.117, 6.345], [0.695, 7.567, 5.973], [9.844, 1.242, 8.354], [0.072, 10.287, 6.151], [0.232, 5.026, 5.502], [10.566, 1.575, 14.805], [2.716, 5.594, 5.916], [6.854, 4.629, 6.198], [5.634, 1.477, 6.564], [7.288, 1.22, 8.756], [7.03, 7.992, 21.459], [9.772, 1.103, 6.703], [8.187, 1.186, 12.106], [5.046, 8.304, 7.144], [3.22, 8.6, 8.874], [8.122, 7.468, 11.047], [7.994, 7.506, 9.441], [6.85, 6.189, 6.707], [1.782, 9.02, 9.512], [0.929, 5.877, 7.931], [10.278, 2.436, 5.904], [3.571, 7.328, 13.585], [7.044, 1.832, 7.26], [5.917, 0.9, 17.805], [3.265, 2.738, 23.464], [5.671, 7.926, 19.789], [2.016, 6.23, 25.05], [6.119, 4.484, 25.474], [7.495, 2.308, 19.459], [3.307, 9.859, 21.346], [0.87, 4.481, 25.477], [2.017, 2.732, 25.05], [4.565, 0.948, 21.833], [8.514, 2.732, 23.465], [7.091, 9.644, 19.455], [4.609, 4.351, 18.127], [9.928, 7.98, 23.946], [7.266, 2.733, 25.051], [4.919, 2.648, 19.926], [3.536, 2.799, 21.319], [0.872, 7.981, 25.471], [4.679, 7.984, 23.946], [5.794, 9.734, 23.661], [4.485, 4.568, 21.846], [5.938, 0.894, 19.922], [7.979, 2.347, 15.246], [0.872, 0.983, 25.473], [8.513, 6.235, 23.464], [10.216, 2.699, 20.035], [10.638, 6.439, 15.718], [6.296, 4.213, 19.236], [3.313, 4.486, 25.423], [8.066, 6.16, 21.354], [0.542, 6.229, 23.661], [0.745, 7.869, 18.28], [4.227, 8.009, 21.783], [9.758, 0.859, 21.799], [8.26, 9.632, 21.34], [9.631, 8.038, 21.849], [0.544, 2.733, 23.66], [3.263, 9.732, 23.463], [1.506, 9.308, 20.686], [9.929, 4.48, 23.947], [9.996, 2.57, 17.1], [7.234, 0.9, 21.519], [0.496, 0.762, 20.108], [8.767, 0.246, 17.071], [8.564, 0.986, 25.422], [2.015, 9.731, 25.048], [6.986, 9.724, 17.178], [9.644, 9.622, 19.82], [6.706, 6.166, 19.759], [9.929, 0.983, 23.947], [6.121, 0.982, 25.476], [7.265, 6.233, 25.049], [8.498, 2.616, 21.26], [3.314, 7.983, 25.421], [3.287, 6.118, 21.238], [3.313, 0.984, 25.416], [2.014, 3.424, 17.545], [8.56, 4.484, 25.419], [4.679, 4.484, 23.947], [9.71, 4.539, 21.799], [8.564, 7.983, 25.423], [8.513, 9.734, 23.465], [0.375, 4.697, 20.118], [5.793, 2.733, 23.662], [3.264, 6.233, 23.464], [6.122, 7.985, 25.473], [4.004, 5.964, 12.81], [0.54, 9.732, 23.661], [7.626, 8.888, 15.326], [4.681, 0.983, 23.945], [7.267, 9.733, 25.052], [5.792, 6.235, 23.659], [9.987, 4.08, 14.743], [2.442, 6.891, 14.68], [4.501, 9.809, 19.76], [7.288, 4.247, 21.2], [4.547, 7.298, 16.375], [9.457, 7.818, 14.689], [1.622, 7.524, 16.573], [0.504, 4.092, 16.711], [10.689, 7.956, 20.051], [5.532, 10.112, 15.751], [2.244, 1.241, 20.897], [3.06, 8.758, 16.664], [0.916, 0.489, 18.19], [3.713, 4.2, 16.546], [7.353, 4.153, 17.657], [10.557, 5.084, 18.189], [4.087, 6.718, 19.598], [7.858, -0.009, 13.186], [0.949, 5.428, 13.871], [7.926, 2.358, 17.217], [9.449, 6.407, 19.935], [0.238, 9.146, 15.855], [10.689, 0.439, 16.472], [5.266, 0.636, 13.36], [2.699, 6.127, 17.121], [2.11, 0.703, 15.895], [4.008, 2.431, 15.81], [2.39, 1.179, 12.839], [2.238, 4.211, 20.681], [5.901, 8.052, 17.716], [4.732, 8.06, 14.468], [1.361, 6.554, 20.786], [2.185, 2.133, 14.469], [4.725, 5.433, 15.639], [6.33, 9.606, 13.958], [4.006, 0.539, 16.583]]}, "run_times": ["melt and quench of 2 cells with the learned potential PET-MAD, 64 runs (180 atoms): 2,268 to 5,567 s each on 4 vCPUs (AMD EPYC, Intel Xeon).", "r²SCAN relaxation, 128 runs (180 atoms): 93 to 1,139 s each on 16 vCPUs (AMD EPYC, Intel Xeon).", "HSE06 single point, 4 runs (180 atoms): 490 to 1,133 s each on 16 vCPUs (AMD EPYC, Intel Xeon)."]}